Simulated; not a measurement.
{"formula": "Li2CaSnBr6", "space_group": "R3", "property": "band gap", "method": {"name": "HSE06, without phonons or spin–orbit coupling, but for the values that name the coupling", "program": "dft"}, "notes": ["HSE06's band edges were sought on its k-mesh, at points where the ground state's bands lie at or near their edges, and where its own levels pointed to a narrower gap. So a place that symmetry doesn't fix is usually taken from those bands, and is only rough.", "The change that spin–orbit coupling makes to the gap is from HSE06 made self-consistent with it.", "Coordinates of k are in the reciprocal axes of the conventional cell."], "structure": {"cell": {"a": 7.104, "c": 19.08}, "sites": [["Li", "3a", 0, 0, 0], ["Li", "3a", 0, 0, 0.4976], ["Ca", "3a", 0, 0, 0.1935], ["Sn", "3a", 0, 0, 0.6947], ["Br", "9b", 0.0063, 0.3695, 0.259], ["Br", "9b", 0.007, 0.6208, 0.7593]], "relaxed_in": "r²SCAN+rVV10", "starting_structure": "a calculated one from the Alexandria database"}, "values": {"band_gap_eV": 4.04, "gap_type": "indirect, but nearly direct", "valence_top_at": "near k = (0.27, −0.1, 0.14)", "conduction_bottom_at": "zone-boundary point k = (0, 0, 1.5)", "least_direct_gap_eV": 4.06, "least_direct_gap_at": "zone-boundary point k = (0, 0, 1.5)", "band_gap_with_spin_orbit_eV": 3.93, "gap_type_with_spin_orbit": "indirect", "least_direct_gap_with_spin_orbit_eV": 3.98}, "ground_state": {"method": "r²SCAN+rVV10", "program": "dft", "energy_above_hull_meV_per_atom": 28, "band_gap_eV": 3.5, "band_gap_with_spin_orbit_eV": 3.4, "magnetic_order": "none"}, "notes_on_the_results": {"on_the_method": {"known_error": "In our tests on ten ionic halides to which it gave 4 to 6 eV, HSE06 was 1.1 to 2.6 eV narrower than the measured band gap."}}, "run_times": {"this_property": ["HSE06 single point with band energies, 2 runs (10 atoms, bands at 4 k-points): 12 s (16 k-points) and 14 s (25 k-points) on 16 vCPUs (Intel Xeon).", "HSE06+SOC single point with band energies (10 atoms, 16 k-points, bands at 4 k-points): 3.1 min on 16 vCPUs (Intel Xeon).", "Together these used 56 vCPU-minutes."]}}